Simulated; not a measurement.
{"stack_from_the_bottom_up": "Cu(111) | Al3Sc(111)", "subject": "The electrical resistance and the adhesion of a clean, sharp join of two conductors, as at the floor of a via in a chip's wiring.", "series": ["Sharp joins of Al3Sc and Cu (what changes is their faces or their orientation, and with those the strains of the match)", "Sharp joins with Cu(111) (what changes is the other conductor, and with it the match of the lattices)", "Sharp joins with Al3Sc(111) (what changes is the other conductor, and with it the match of the lattices)"], "method": {"structure": "Plane-wave PAW r²SCAN in our DFT code, at 0 K, with a smooth cutoff centred on 450 eV and no spin–orbit coupling. The slab has 140 atoms and 88 Å², with vacuum beyond it and a dipole correction. Its crystals share one plane lattice, at which each bulk was relaxed along the normal. Each lead's outer planes keep that bulk's spacing, and the upper ones move as one block. The rest was relaxed with 12 k-points in the plane and 0.2 eV of Gaussian smearing, without spin.", "search": "The learned potentials PET-MAD-XS and PET-MAD proposed forms, in 360 relaxations and short anneals. Those varied each crystal's translation and twin, and the number of each lead's atoms at its face (by whole formula units), which come from or go to its bulk. 2 of 2 independent searches ended within 0.01 J/m² of PET-MAD's lowest. r²SCAN relaxed 7 forms, and the lowest that kept both leads' crystals whole is given. The faces, their terminations and orientation, and the repeat were chosen, and not searched. The interfaces were kept sharp, so mixing and reaction weren't tried.", "resistance": "Landauer transmission at zero bias between two semi-infinite perfect crystals, from plane-wave PAW DFT in our DFT code, in r²SCAN, PBEsol and LAK (the meta-GGA of Lebeda, Aschebrock and Kümmel), all on one structure. The junction's potential comes from a slab of 268 atoms, with about 15 Å or more of each crystal, k-points that span 38 Å or more, a Gaussian smearing of 0.1 eV and no search for lower electronic states. Each crystal's potential comes from a bulk run of its own. The plane waves fade out smoothly around 450 eV in r²SCAN, 360 eV in PBEsol and 570 eV in LAK. The conductance per area, G, is averaged over the electrons' energies at 300 K, with the atoms at rest, and is summed over 74 inequivalent k-points in r²SCAN, on a fixed mesh of 12×12. With G₁ and G₂ the perfect crystals' ballistic conductances, the specific resistance is 1/G − (1/G₁ + 1/G₂)/2, a formula that takes the arriving electrons' directions to be randomised. 1 fΩ m² is 10⁻¹⁵ Ω m².", "adhesion": "The work of adhesion parts two materials. A bare lead is left with a perfect, pure face, for which any atoms come from or go to its bulk. Each half keeps the stack's plane lattice, and was shaken and relaxed by r²SCAN, with no search for reconstructions. The energies are single points with 22 k-points and 0.15 eV of smearing, extrapolated to none, each with a search for lower electronic states, which tries other magnetic orders in r²SCAN only. PBEsol and RPBE use r²SCAN's structures, scaled evenly to their own mean volume of the two leads."}, "checks_and_errors": {"resistance": "This method missed its lab check. On sharp joins of 27 pairs of elemental metals, the main method differed from the resistances measured in cold, mostly sputtered multilayers by a factor of 1.8 on average, with 16 too high, and several off by over threefold. A magnet counted by a quarter of the sum of its two spins' resistances. Without the 4 pairs that mix most in those samples the mean factor was 1.6. Where two pairs' measurements differ by over 75%, it ordered them rightly 83% of the time. Through a layer of h-BN it was many orders of magnitude under the one measurement, whose transferred sheet may not have been in clean contact. We found no usable measurement for a conducting liner, a residue or a compound's join. As a second code, SIESTA with TBtrans repeated 88 of our smaller junctions in PBEsol, on the same structures and by the same formula. Of those, 53 had a liner or residue, and 81 were drawn at random. It gave no result on 2 more. It hadn't finished 2 more. Our DFT code's whole resistance differed from SIESTA's by a median 1.9%, and by at most 17%.", "adhesion": "Works of adhesion missed our lab check, on 12 similar pairs, nearly all with Cu. Clean cells at 0 K differed from the measurements, most of which were made hot, by 99% of their size on average (10 too high).", "our_tests_of_these_stacks": "In 12 stacks, longer leads with refined k-points moved the resistance by under 4%, but by 9% through graphene. In eight, denser k-points moved the work by under 1%. Relaxing 4 Å more of each lead moved the work by up to 3%, and the resistance by up to 4% in six joins and by 5, 9 and 21% through three crystalline films. In 12 joins drawn at random, a search of twice the effort from another seed found a form over 0.01 J/m² lower once, by 0.02 J/m². Another orientation can change both values far more. ", "limits": "A real join is often rough, mixed or contaminated. A small repeat has no widely spaced misfit dislocations, and fixes the crystals' orientation and strain."}, "layers_in_r²SCAN": {"lower Cu": {"crystal": "fcc", "surface_cells": 16, "principal_strains_in_the_plane_percent": [-0.5, -0.5], "strain_along_the_normal_percent": 0.4}, "upper Al3Sc": {"crystal": "L12", "surface_cells": 3, "principal_strains_in_the_plane_percent": [0.5, 0.5], "strain_along_the_normal_percent": -0.2, "least_angle_between_its_closest_rows_and_those_of_the_crystal_below_deg": 30}, "atoms_added_to_the_lower_and_the_upper_lead's_perfect_face": [0, 0]}, "resistance": {"by_method": {"r²SCAN": {"specific_resistance_fOhm_m2": 1.59, "conductance_per_fOhm_m2": 0.3363, "perfect_crystal's_ballistic_conductance_per_fOhm_m2": {"lower Cu": 1.11, "upper Al3Sc": 0.537}, "percent_of_channels_reflected": {"lower Cu": 69.8, "upper Al3Sc": 37.3}, "percent_that_must_reflect_for_want_of_a_channel_at_the_same_wavevector_of_this_cell": {"lower Cu": 52.0, "upper Al3Sc": 0.0}, "change_in_the_resistance_on_every_other_k_point_percent": 4.7}, "PBEsol": {"specific_resistance_fOhm_m2": 1.6, "conductance_per_fOhm_m2": 0.3355, "perfect_crystal's_ballistic_conductance_per_fOhm_m2": {"lower Cu": 1.11, "upper Al3Sc": 0.54}, "percent_of_channels_reflected": {"lower Cu": 69.8, "upper Al3Sc": 37.8}, "percent_that_must_reflect_for_want_of_a_channel_at_the_same_wavevector_of_this_cell": {"lower Cu": 52.0, "upper Al3Sc": 0.0}, "change_in_the_resistance_on_every_other_k_point_percent": 3.6}, "LAK": {"specific_resistance_fOhm_m2": 1.6, "conductance_per_fOhm_m2": 0.3357, "perfect_crystal's_ballistic_conductance_per_fOhm_m2": {"lower Cu": 1.11, "upper Al3Sc": 0.536}, "percent_of_channels_reflected": {"lower Cu": 69.8, "upper Al3Sc": 37.3}, "percent_that_must_reflect_for_want_of_a_channel_at_the_same_wavevector_of_this_cell": {"lower Cu": 52.0, "upper Al3Sc": 0.0}, "change_in_the_resistance_on_every_other_k_point_percent": 4.7}}, "range_across_methods_as_percent_of_their_mean": 0.7, "what_it_adds_to_a_via_of_10_by_10_nm_in_r²SCAN_ohm": 15.9, "specific_resistance_if_the_join_scattered_every_electron_at_random_from_r²SCAN's_leads_fOhm_m2": 1.38}, "adhesion": {"lower Cu | upper Al3Sc": {"work_of_adhesion_J_m2": {"r²SCAN": 2.57, "PBEsol": 2.73, "RPBE": 1.98}, "work_functions_of_the_parted_faces_in_r²SCAN_eV": {"lower half": 4.87, "upper half": 4.3}}}, "other_low_forms": [{"r²SCAN_energy_over_the_given_form_J_m2": 0.007, "atoms_added_to_the_lower_and_the_upper_lead's_perfect_face": [-1, 0], "r²SCAN_specific_resistance_fOhm_m2": 1.52}], "bonds_and_charges_in_r²SCAN": {"lower Cu | upper Al3Sc": {"spacing_of_the_two_first_layers_A": 2.22, "their_ranges_of_heights_A": [0.38, 0.13], "pairs_of_the_two_materials": {"Cu-Al": {"shortest_A": 2.4, "within_3.04_A": {"per_nm2": 22.8, "mean_A": 2.58}}, "Cu-Sc": {"shortest_A": 2.58, "within_3.32_A": {"per_nm2": 13.7, "mean_A": 2.92}}}, "atoms_at_the_interface": {"lower Cu": {"Cu": {"atoms": 16, "mean_bader_charge_e": -0.32}}, "upper Al3Sc": {"Sc": {"atoms": 3, "mean_bader_charge_e": 1.34}, "Al": {"atoms": 9, "mean_bader_charge_e": 0.12}}}}, "the leads' deeper relaxed planes": {"lower Cu": {"Cu": {"atoms": 32, "mean_bader_charge_e": 0.0}}, "upper Al3Sc": {"Sc": {"atoms": 6, "mean_bader_charge_e": 1.28}, "Al": {"atoms": 18, "mean_bader_charge_e": -0.43}}}, "net_bader_charge_e_per_nm2": {"lower Cu": -6.0, "upper Al3Sc": 6.0}}, "structure": {"about": "The relaxed slab. Its first 32 atoms and its next 24 are perfect crystal, which the lower and the upper lead continue.", "cell_A": [[10.0618, 0.0, 0.0], [-5.0309, 8.7138, 0.0], [0.0, 0.0, 33.0]], "atoms_A": [["Cu", 5.031, 2.905, 8.572], ["Cu", 3.773, 5.083, 8.572], ["Cu", 2.515, 7.261, 8.572], ["Cu", 6.289, 0.726, 8.572], ["Cu", 7.546, 2.905, 8.572], ["Cu", 6.289, 5.083, 8.572], ["Cu", 5.031, 7.261, 8.572], ["Cu", 8.804, 0.726, 8.572], ["Cu", 0.0, 2.905, 8.572], ["Cu", -1.258, 5.083, 8.572], ["Cu", -2.515, 7.261, 8.572], ["Cu", 1.258, 0.726, 8.572], ["Cu", 2.515, 2.905, 8.572], ["Cu", 1.258, 5.083, 8.572], ["Cu", 0.0, 7.261, 8.572], ["Cu", 3.773, 0.726, 8.572], ["Cu", 3.773, 3.631, 6.5], ["Cu", 2.515, 5.809, 6.5], ["Cu", 1.258, 7.988, 6.5], ["Cu", 5.031, 1.452, 6.5], ["Cu", 6.289, 3.631, 6.5], ["Cu", 5.031, 5.809, 6.5], ["Cu", 3.773, 7.988, 6.5], ["Cu", 7.546, 1.452, 6.5], ["Cu", -1.258, 3.631, 6.5], ["Cu", -2.515, 5.809, 6.5], ["Cu", -3.773, 7.988, 6.5], ["Cu", 0.0, 1.452, 6.5], ["Cu", 1.258, 3.631, 6.5], ["Cu", 0.0, 5.809, 6.5], ["Cu", -1.258, 7.988, 6.5], ["Cu", 2.515, 1.452, 6.5], ["Sc", -2.096, 5.094, 24.127], ["Sc", 2.935, 2.189, 24.127], ["Sc", 2.935, 7.999, 24.127], ["Al", 7.965, 2.189, 24.127], ["Al", -2.096, 7.999, 24.127], ["Al", 2.935, 5.094, 24.127], ["Al", 5.45, 3.642, 24.127], ["Al", 0.419, 0.737, 24.127], ["Al", 0.419, 6.546, 24.127], ["Al", 0.419, 3.642, 24.127], ["Al", 5.45, 0.737, 24.127], ["Al", 5.45, 6.546, 24.127], ["Sc", 4.612, 5.094, 26.482], ["Sc", -0.419, 2.189, 26.482], ["Sc", -0.419, 7.999, 26.482], ["Al", 4.612, 2.189, 26.482], ["Al", 4.612, 7.999, 26.482], ["Al", -0.419, 5.094, 26.482], ["Al", 2.096, 3.642, 26.482], ["Al", 7.127, 0.737, 26.482], ["Al", -2.935, 6.546, 26.482], ["Al", 7.127, 3.642, 26.482], ["Al", 2.096, 0.737, 26.482], ["Al", 2.096, 6.546, 26.482], ["Cu", 8.823, 0.75, 14.851], ["Cu", 7.51, 3.005, 14.778], ["Cu", 6.257, 5.083, 14.85], ["Cu", 4.964, 7.343, 14.779], ["Cu", 1.366, 0.733, 14.784], ["Cu", -0.024, 2.865, 14.827], ["Cu", -1.151, 5.079, 14.68], ["Cu", -2.557, 7.158, 14.783], ["Cu", 3.787, 0.696, 14.85], ["Cu", 2.46, 2.99, 14.675], ["Cu", 1.258, 5.078, 15.059], ["Cu", -0.018, 7.296, 14.819], ["Cu", 6.397, 0.7, 14.779], ["Cu", 4.962, 2.817, 14.783], ["Cu", 3.817, 5.069, 14.823], ["Cu", 2.465, 7.161, 14.686], ["Cu", 7.557, 1.466, 12.717], ["Cu", 6.265, 3.622, 12.718], ["Cu", 5.03, 5.819, 12.727], ["Cu", 3.75, 7.999, 12.703], ["Cu", 0.015, 1.437, 12.729], ["Cu", -1.256, 3.61, 12.686], ["Cu", -2.519, 5.775, 12.704], ["Cu", -3.773, 7.98, 12.708], ["Cu", 2.541, 1.454, 12.702], ["Cu", 1.22, 3.65, 12.696], ["Cu", 0.041, 5.821, 12.697], ["Cu", -1.272, 7.973, 12.727], ["Cu", 5.044, 1.426, 12.719], ["Cu", 3.785, 3.631, 12.684], ["Cu", 2.512, 5.758, 12.699], ["Cu", 1.247, 7.987, 12.686], ["Cu", 6.288, 2.175, 10.635], ["Cu", 5.035, 4.357, 10.634], ["Cu", 3.772, 6.533, 10.645], ["Cu", 7.543, 0.005, 10.633], ["Cu", -1.256, 2.169, 10.634], ["Cu", 7.541, 4.346, 10.634], ["Cu", -3.773, 6.53, 10.64], ["Cu", -0.001, -0.002, 10.641], ["Cu", 1.259, 2.175, 10.645], ["Cu", -0.007, 4.358, 10.624], ["Cu", -1.258, 6.531, 10.645], ["Cu", 2.517, -0.003, 10.64], ["Cu", 3.782, 2.173, 10.634], ["Cu", 2.515, 4.345, 10.625], ["Cu", 1.266, 6.536, 10.625], ["Cu", 5.025, -0.002, 10.634], ["Sc", -2.083, 5.09, 17.086], ["Sc", 2.931, 2.202, 17.085], ["Sc", 2.926, 7.989, 17.088], ["Al", 7.988, 2.127, 16.966], ["Al", -2.075, 8.058, 16.963], ["Al", 2.879, 5.098, 17.079], ["Al", 5.49, 3.689, 16.966], ["Al", 0.357, 0.726, 16.968], ["Al", 0.447, 6.496, 17.079], ["Al", 0.448, 3.688, 17.082], ["Al", 5.387, 0.752, 16.965], ["Al", 5.492, 6.498, 16.966], ["Sc", 4.62, 5.095, 19.396], ["Sc", -0.426, 2.18, 19.396], ["Sc", -0.427, 8.007, 19.394], ["Al", 4.622, 2.196, 19.382], ["Al", 4.623, 7.992, 19.383], ["Al", -0.425, 5.093, 19.406], ["Al", 2.098, 3.637, 19.406], ["Al", 7.114, 0.743, 19.383], ["Al", -2.936, 6.558, 19.382], ["Al", 7.125, 3.63, 19.383], ["Al", 2.084, 0.732, 19.382], ["Al", 2.097, 6.551, 19.406], ["Sc", 1.257, 5.094, 21.741], ["Sc", 6.288, 2.189, 21.731], ["Sc", -3.773, 7.999, 21.732], ["Al", 1.255, 2.187, 21.766], ["Al", 1.254, 8.001, 21.766], ["Al", 6.295, 5.094, 21.761], ["Al", -1.26, 3.639, 21.767], ["Al", 3.769, 0.744, 21.761], ["Al", 3.775, 6.546, 21.767], ["Al", 3.775, 3.641, 21.767], ["Al", 8.799, 0.73, 21.762], ["Al", -1.26, 6.549, 21.766]]}, "run_times": ["r²SCAN relaxation of a bulk crystal, in our DFT code (1 atoms): 5 s on 8 vCPUs (AMD EPYC).", "r²SCAN relaxation of a bulk crystal, in our DFT code (4 atoms): 8 s on 16 vCPUs (AMD EPYC).", "r²SCAN relaxation of the bulk crystals on their common plane lattice, in our DFT code (4 atoms): 27 s on 16 vCPUs (AMD EPYC).", "search for the stack's forms with the learned potentials PET-MAD-XS and PET-MAD, 2 runs (140 atoms): 473 to 581 s each on 16 vCPUs (AMD EPYC, Intel Xeon).", "r²SCAN relaxation of the stack, in our DFT code, 7 runs (137 to 140 atoms): 19 to 23 s each on one H200.", "r²SCAN single point of a strained bulk crystal, in our DFT code (1 atoms): 18 s on 16 vCPUs (AMD EPYC).", "r²SCAN single point, in our DFT code, 4 runs (60 to 140 atoms): 19 to 64 s each on one H200.", "r²SCAN relaxation of one of the parted halves, in our DFT code, 2 runs (60 to 80 atoms): 9 to 11 s each on one H200.", "PBEsol relaxation of a bulk crystal, in our DFT code (1 atoms): 5 s on 8 vCPUs (AMD EPYC).", "PBEsol relaxation of a bulk crystal, in our DFT code (4 atoms): 8 s on 16 vCPUs (AMD EPYC).", "PBEsol single point, in our DFT code, 3 runs (60 to 140 atoms): 17 to 31 s each on one H200.", "RPBE relaxation of a bulk crystal, in our DFT code (1 atoms): 5 s on 8 vCPUs (AMD EPYC).", "RPBE relaxation of a bulk crystal, in our DFT code (4 atoms): 12 s on 16 vCPUs (AMD EPYC).", "RPBE single point, in our DFT code, 3 runs (60 to 140 atoms): 13 to 40 s each on one H200.", "r²SCAN transmission in our DFT code, 2 runs (267 to 268 atoms): 123 s each on one H200.", "PBEsol transmission in our DFT code (268 atoms): 100 s on one H200.", "LAK transmission in our DFT code (268 atoms): 191 s on one H200."]}